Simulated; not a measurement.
{"guest": "O", "face": "Cu(100)", "about": "O on the face and between the atoms under it. That bears on whether it gathers at the face of a growing film of Cu, or is buried in it.", "coverage": "1 O atom in the cell, or 1.7 on each nm²", "method": "Plane-wave PAW DFT in VASP 6.6.1, with its usual datasets at 450 eV. rev-vdW-DF2 made the structures, from the proposals of the learned potential PET-MAD. RPBE, BEEF-vdW and r²SCAN+rVV10 are single points on those, with all lengths scaled to each one's own lattice. The face is an ideal one, in a small cell with no other defect, and energies are electronic unless they say otherwise. The slab is Cu63, 10.8 Å thick with its lowest 18 atoms held, in a cell of 0.59 nm² by 24.3 Å. Its k-mesh is 3×3 for structures and 7×7 for energies, which are extrapolated from a Gaussian smearing of 0.2 eV, and have a dipole correction. The slab's runs have no spin, and each state was tested for a magnet from one start in rev-vdW-DF2. Against rev-vdW-DF2's, lengths are +2.0% in RPBE, +1.6% in BEEF-vdW, -1.0% in r²SCAN+rVV10. A depth is measured from the surface that a ball of radius 4 Å traces as it rolls over the film's nuclei. An atom is on the face where that is negative, shallow down to 2.15 Å, and deep from there to 4.3 Å.", "search": "PET-MAD relaxed 51 starts of the atom, on the face and under it, and found 6 minima that leave the other atoms on their sites. DFT relaxed the lowest few of each zone, and also started in up to three shallow holes where PET-MAD has no minimum. A zone's state is the lowest that ended there. Any structure in which whole planes of the film had slid was set aside, even if lower, since these values are for the unfaulted film. PET-MAD then tried 4 bands between near minima, and 48 pushes of the atom. A top is the highest saddle that DFT converged on the lowest route that was found between two states, and was followed down on both sides. A route may begin at any site on the face whose depth is less than −0.8 Å, since moves along the face are taken to be easier. A lower state or route may exist, and a hop this near the face needn't have the bulk's barrier.", "known_errors": ["Our check against measurements, mostly quoted ones, had only lone atoms in pure metals, with no halogen and only two on a lattice site. It added the interstitials' zero-point energies. For the deepest H's energy against the enthalpy of solution in the bulk, in 14 cases (H), rev-vdW-DF2 was off by a mean 0.11 eV (24% of their mean size), and by 21% in the changes between them, which met our mark. The first figure is 42% in RPBE, 52% in BEEF-vdW and 23% in r²SCAN+rVV10. For the face's state against the deepest, beside the enthalpy of segregation, in 15 cases (C, S, Si and H), rev-vdW-DF2 was off by a mean 0.29 eV (23% of their mean size), and by 56% in the changes between them, which missed our mark. The first figure is 25% in RPBE, 25% in BEEF-vdW and 30% in r²SCAN+rVV10. Those on a lattice site were off by 0.70 eV (50%) and 0.75 eV (79%), against measurements that we had marked beforehand as weak.", "For the barriers against measured ones, most of which are of diffusion in the bulk and were set beside the inner hop's, in 15 cases (C, H, N and O), rev-vdW-DF2 was off by a mean 0.24 eV (18% of their mean size), and by 34% in the changes between them, which missed our mark. The first figure is 17% in RPBE, 19% in BEEF-vdW and 19% in r²SCAN+rVV10.", "In random samples, the differences between a case's states and tops moved by a mean 0.01 eV (1% of their mean size) and at most 0.10 eV, in 174 cases, with two more k-points each way in rev-vdW-DF2. Lone atoms' formation energies then moved by a mean 0.01 eV (1% of their mean size) and at most 0.14 eV, in 171 cases. The Bader charges' grid wasn't tested.", "Our DFT code, a second code with its own datasets, differed on the energies between states and tops by a mean 0.02 eV (1% of their mean size) and at most 0.14 eV, in 122 cases, and in r²SCAN+rVV10 by a mean 0.02 eV (1% of their mean size) and at most 0.15 eV, in 122 cases. It didn't repeat the formation energies.", "On lattice sites, a larger slab moved those differences in rev-vdW-DF2 by a mean 0.11 eV (13% of their mean size) and at most 0.53 eV, in 18 cases, and the formation energies by a mean 0.09 eV (5% of their mean size) and at most 0.59 eV, in 20 cases.", "Between the atoms, a larger slab moved those differences in rev-vdW-DF2 by a mean 0.08 eV (4% of their mean size) and at most 0.37 eV, in 9 cases, and the formation energies by a mean 0.05 eV (4% of their mean size) and at most 0.20 eV, in 9 cases.", "With three times the starts, on the same potential, 1 of 119 states and 1 of 15 tops were new or over 0.05 eV lower."], "states": {"on the face": {"formation_energy_eV": {"from": "H2O less H2, in the gas", "rev-vdW-DF2": 0.26, "RPBE": 0.67, "BEEF-vdW": 0.46, "r²SCAN+rVV10": 0.08, "range": "0.59 eV, 161% of their mean size", "signs": "agree"}, "in_rev-vdW-DF2": {"depth_Å": -1.22, "height_over_the_clean_face's_outermost_atoms_Å": 0.87, "nearest_neighbours_Å": {"Cu": [1.99, 1.99, 1.99, 1.99]}, "bader_charge_e": -0.99, "largest_move_of_a_film_atom_Å": 0.1, "strain_energy_of_the_film_without_its_guests_on_the_structures_mesh_eV": 0.1, "wavenumbers_cm-1": "314 333 337", "it_and_its_neighbours_Å": "O 0.00 0.00 0.87; Cu -1.29 -1.30 0.09; Cu -1.30 1.30 0.09; Cu 1.30 1.30 0.09; Cu 1.30 -1.30 0.09"}}, "shallow": {"formation_energy_eV": {"from": "H2O less H2, in the gas", "rev-vdW-DF2": 2.59, "RPBE": 3.0, "BEEF-vdW": 2.61, "r²SCAN+rVV10": 2.69, "range": "0.41 eV, 15% of their mean size", "signs": "agree"}, "energy_over_that_on_the_face_eV": {"rev-vdW-DF2": 2.33, "RPBE": 2.33, "BEEF-vdW": 2.15, "r²SCAN+rVV10": 2.61, "range": "0.46 eV, 20% of their mean size", "signs": "agree"}, "in_rev-vdW-DF2": {"depth_Å": 1.91, "height_over_the_clean_face's_outermost_atoms_Å": -1.65, "nearest_neighbours_Å": {"Cu": [1.97, 1.97, 1.97, 1.97, 2.01, 2.11]}, "bader_charge_e": -1.07, "largest_move_of_a_film_atom_Å": 0.46, "strain_energy_of_the_film_without_its_guests_on_the_structures_mesh_eV": 0.92, "wavenumbers_cm-1": "283 413 416", "it_and_its_neighbours_Å": "O 0.00 0.00 -1.65; Cu 1.39 -1.39 -1.65; Cu -1.39 -1.39 -1.65; Cu -1.39 1.39 -1.65; Cu 1.39 1.39 -1.64; Cu 0.00 0.00 -3.65; Cu 0.00 0.01 0.46"}}, "deep": {"formation_energy_eV": {"from": "H2O less H2, in the gas", "rev-vdW-DF2": 2.3, "RPBE": 2.69, "BEEF-vdW": 2.33, "r²SCAN+rVV10": 2.38, "range": "0.39 eV, 16% of their mean size", "signs": "agree"}, "energy_over_that_on_the_face_eV": {"rev-vdW-DF2": 2.04, "RPBE": 2.02, "BEEF-vdW": 1.87, "r²SCAN+rVV10": 2.29, "range": "0.42 eV, 20% of their mean size", "signs": "agree"}, "in_rev-vdW-DF2": {"depth_Å": 3.19, "height_over_the_clean_face's_outermost_atoms_Å": -3.48, "nearest_neighbours_Å": {"Cu": [1.98, 1.98, 1.98, 1.98, 2.01, 2.02]}, "bader_charge_e": -1.08, "largest_move_of_a_film_atom_Å": 0.3, "strain_energy_of_the_film_without_its_guests_on_the_structures_mesh_eV": 0.79, "wavenumbers_cm-1": "339 400 404", "it_and_its_neighbours_Å": "O 0.00 0.00 -3.48; Cu 1.40 -1.40 -3.46; Cu 1.40 1.40 -3.46; Cu -1.40 -1.40 -3.46; Cu -1.40 1.40 -3.46; Cu 0.00 0.00 -5.48; Cu 0.00 0.00 -1.46"}}}, "barriers": {"rates": "By transition-state theory for one atom, at kT/h over the highest in free energy of the top and the two states, with no tunnelling or count of equivalent paths. Only that atom vibrates, harmonically and as in rev-vdW-DF2, with modes under 50 cm⁻¹ raised to that. At a top it has the two modes across its own motion.", "°C": [200, 300, 400], "from the face to the shallow state": {"route": "PET-MAD's route has 1 saddle.", "inward": {"barrier_eV": {"rev-vdW-DF2": 2.35, "RPBE": 2.36, "BEEF-vdW": 2.18, "r²SCAN+rVV10": 2.64, "range": "0.46 eV, 19% of their mean size"}, "rev-vdW-DF2_zero_point_change_to_the_top_eV": -0.01, "rev-vdW-DF2_prefactor_at_300_°C_per_s": "5.4e+12", "log10_rate_constant_per_s": {"rev-vdW-DF2": [-12.2, -7.8, -4.8], "RPBE": [-12.3, -7.9, -4.9], "BEEF-vdW": [-10.3, -6.3, -3.4], "r²SCAN+rVV10": [-15.3, -10.4, -7.0], "range": [5.0, 4.1, 3.6]}}, "outward": {"barrier_eV": {"rev-vdW-DF2": 0.03, "RPBE": 0.03, "BEEF-vdW": 0.02, "r²SCAN+rVV10": 0.04, "range": "0.02 eV, of values near zero"}, "rev-vdW-DF2_zero_point_change_to_the_top_eV": -0.02, "rev-vdW-DF2_prefactor_at_300_°C_per_s": "6.5e+12", "log10_rate_constant_per_s": {"rev-vdW-DF2": [12.7, 12.8, 12.8], "RPBE": [12.6, 12.7, 12.7], "BEEF-vdW": [12.8, 12.8, 12.8], "r²SCAN+rVV10": [12.6, 12.7, 12.7], "range": [0.2, 0.1, 0.1]}}, "top_in_rev-vdW-DF2": {"depth_Å": 1.58, "height_over_the_clean_face's_outermost_atoms_Å": -1.38, "nearest_neighbours_Å": {"Cu": [1.96, 1.98, 1.98, 2.0, 2.01, 2.21]}, "bader_charge_e": -1.05, "largest_move_of_a_film_atom_Å": 0.68, "strain_energy_of_the_film_without_its_guests_on_the_structures_mesh_eV": 0.97, "wavenumbers_cm-1": "386 399", "it_and_its_neighbours_Å": "O 0.00 0.00 -1.38; Cu 1.36 1.36 -1.75; Cu -1.42 1.33 -1.71; Cu 1.33 -1.43 -1.71; Cu -1.40 -1.40 -1.70; Cu -0.24 -0.26 0.60; Cu -0.03 -0.03 -3.58"}, "minima_on_its_two_sides_in_rev-vdW-DF2": {"outer": {"is": "on the face", "depth_Å": -1.21, "eV_against_the_top_on_the_structures_mesh": -2.45}, "inner": {"is": "shallow", "depth_Å": 1.89, "eV_against_the_top_on_the_structures_mesh": -0.02}}}, "from the shallow state to the deep state": {"route": "PET-MAD's route has 1 saddle. DFT tried the tops of 2 routes.", "inward": {"barrier_eV": {"rev-vdW-DF2": 0.29, "RPBE": 0.24, "BEEF-vdW": 0.25, "r²SCAN+rVV10": 0.34, "range": "0.10 eV, 36% of their mean size"}, "rev-vdW-DF2_zero_point_change_to_the_top_eV": -0.01, "rev-vdW-DF2_prefactor_at_300_°C_per_s": "6.1e+12", "log10_rate_constant_per_s": {"rev-vdW-DF2": [9.8, 10.3, 10.7], "RPBE": [10.4, 10.8, 11.1], "BEEF-vdW": [10.3, 10.8, 11.1], "r²SCAN+rVV10": [9.3, 9.9, 10.4], "range": [1.1, 0.9, 0.7]}}, "outward": {"barrier_eV": {"rev-vdW-DF2": 0.58, "RPBE": 0.55, "BEEF-vdW": 0.53, "r²SCAN+rVV10": 0.65, "range": "0.12 eV, 21% of their mean size"}, "rev-vdW-DF2_zero_point_change_to_the_top_eV": -0.02, "rev-vdW-DF2_prefactor_at_300_°C_per_s": "6.7e+12", "log10_rate_constant_per_s": {"rev-vdW-DF2": [6.8, 7.9, 8.6], "RPBE": [7.1, 8.1, 8.9], "BEEF-vdW": [7.4, 8.3, 9.0], "r²SCAN+rVV10": [6.0, 7.2, 8.1], "range": [1.4, 1.1, 0.9]}}, "top_in_rev-vdW-DF2": {"depth_Å": 2.25, "height_over_the_clean_face's_outermost_atoms_Å": -2.21, "nearest_neighbours_Å": {"Cu": [1.87, 1.88, 1.95, 2.07]}, "bader_charge_e": -1.03, "largest_move_of_a_film_atom_Å": 0.69, "strain_energy_of_the_film_without_its_guests_on_the_structures_mesh_eV": 1.38, "wavenumbers_cm-1": "318 555", "it_and_its_neighbours_Å": "O 0.00 0.00 -2.21; Cu -0.45 0.78 -3.85; Cu 1.25 -1.06 -1.28; Cu -1.64 -0.80 -1.51; Cu 0.96 1.73 -1.60"}, "minima_on_its_two_sides_in_rev-vdW-DF2": {"outer": {"is": "shallow", "depth_Å": 1.88, "eV_against_the_top_on_the_structures_mesh": -0.26}, "inner": {"is": "deep", "depth_Å": 3.2, "eV_against_the_top_on_the_structures_mesh": -0.65}}}}, "run_times": ["rev-vdW-DF2 single points on a crystal at several volumes in VASP (1 atoms): 406 s on 16 vCPUs (AMD EPYC).", "RPBE single points on a crystal at several volumes in VASP (1 atoms): 24 s on 16 vCPUs (AMD EPYC).", "BEEF-vdW single points on a crystal at several volumes in VASP (1 atoms): 333 s on 16 vCPUs (AMD EPYC).", "r²SCAN+rVV10 single points on a crystal at several volumes in VASP (1 atoms): 81 s on 16 vCPUs (AMD EPYC).", "a search with the learned potential PET-MAD, 6 runs (63 to 64 atoms): 14 to 1,209 s each on 16 vCPUs (AMD EPYC, Intel Xeon).", "rev-vdW-DF2 relaxation of a slab in VASP, with the learned potential PET-MAD choosing the steps, 7 runs (63 to 64 atoms): 699 to 2,705 s each on 16 vCPUs (AMD EPYC).", "rev-vdW-DF2 single point on a slab in VASP, with Bader's charges by critic2, 6 runs (63 to 64 atoms): 1,328 to 1,546 s each on 16 vCPUs (AMD EPYC, Intel Xeon).", "RPBE, BEEF-vdW and r²SCAN+rVV10 single points on a slab in VASP, 6 runs (63 to 64 atoms): 5,183 to 11,763 s each on 16 vCPUs (AMD EPYC, Intel Xeon).", "rev-vdW-DF2 test for spin in VASP (63 atoms): 1,705 s on 16 vCPUs (AMD EPYC).", "rev-vdW-DF2 test for spin, force constants of a guest, and single point without it in VASP, 5 runs (64 atoms): 1,138 to 3,299 s each on 16 vCPUs (AMD EPYC, Intel Xeon).", "rev-vdW-DF2 search for a saddle in VASP, with the learned potential PET-MAD choosing the steps, 3 runs (64 atoms): 1,445 to 2,165 s each on 16 vCPUs (AMD EPYC, Intel Xeon).", "rev-vdW-DF2 relaxations from a saddle's two sides in VASP, with the learned potential PET-MAD choosing the steps, 2 runs (64 atoms): 3,708 to 4,665 s each on 16 vCPUs (Intel Xeon).", "rev-vdW-DF2 relaxation of a molecule, and its single points in four functionals, in VASP, 2 runs (2 to 3 atoms): 132 to 209 s each on 16 vCPUs (AMD EPYC)."]}